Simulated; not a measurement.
{"formula": "Y5Ag4Au", "space_group": "P4/mmm", "property": "plasma frequency and Fermi velocity", "method": {"name": "r²SCAN", "program": "The DFT code and BoltzTraP2 26.3.1", "known_error": "In our tests on 28 metals, its plasma frequencies missed the measured ones by 13% in the median and were mostly too high, most of all in the magnets Fe and FeSn, at 1.7 and 2.6 times the measured."}, "notes": ["BoltzTraP2 interpolated the bands from 242 irreducible k-points. The sums over the Fermi surface are at 300 K, without spin–orbit coupling. The plasma frequency is Drude's, unscreened. All electrons are taken to have one mean free path λ, which isn't calculated. Correlations that make electrons heavier are left out."], "structure": {"cell": {"a": 3.622, "c": 18.049}, "sites": [["Y", "1a", 0, 0, 0], ["Y", "2g", 0, 0, 0.2013], ["Y", "2g", 0, 0, 0.403], ["Ag", "2h", 0.5, 0.5, 0.1003], ["Ag", "2h", 0.5, 0.5, 0.3006], ["Au", "1d", 0.5, 0.5, 0.5]], "relaxed_in": "r²SCAN", "starting_structure": "a calculated one from the Open Quantum Materials Database"}, "values": {"plasma_frequency_eV": 4.94, "rms_fermi_velocity_1e5_m_per_s": 6.37, "resistivity_times_mean_free_path_1e-16_ohm_m2": 13.3, "lowest_plasma_frequency_eV": 4.7, "highest_plasma_frequency_eV": 5.05, "resistivity_times_mean_free_path_along_best_axis_1e-16_ohm_m2": 12.3, "resistivity_times_mean_free_path_along_worst_axis_1e-16_ohm_m2": 16.0}, "ground_state": {"method": "r²SCAN", "program": "dft", "energy_above_hull_meV_per_atom": 4, "magnetic_order": "none"}, "notes_on_the_results": {"notes": ["The plasma frequency is 5.05 eV in the ab plane and 4.70 along c, with a root mean square of 4.94. On their own k-mesh, these sums have 0.54 states per eV and atom at the Fermi level.", "The resistivity times λ is 12.3 × 10⁻¹⁶ Ω m² in the ab plane and 16.0 along c, with a harmonic mean of 13.3."]}, "run_times": {"this_property": ["r²SCAN single point with band energies (10 atoms, 256 k-points, bands at 45 k-points): 21 s on 4 vCPUs (AMD EPYC).", "r²SCAN single point with band energies, 4 runs (10 atoms, 256 k-points): from 10 s (bands at 108 k-points) to 23 s (bands at 320 k-points) on 16 vCPUs (AMD EPYC), summing to 67 s.", "BoltzTraP2, band interpolation and Boltzmann transport, 3 runs (10 atoms, 9 bands): from 7 s (45 irreducible k-points) to 7 s (242 irreducible k-points) on 4 vCPUs (AMD EPYC), summing to 21 s.", "Together these used 21 vCPU-minutes."]}}